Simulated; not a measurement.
{"formula": "BaTeO3", "space_group": "P2_1/c", "property": "Bader charges", "method": {"name": "r²SCAN+rVV10, with Bader's analysis of the density", "program": "our DFT code", "known_error": "In our tests on over 100 crystals, our DFT code's and VASP's mean charges of an element differed by 0.01 e in the median, and by about 0.3 e at most, in perchlorates, where our DFT code's match a calculation with all the electrons."}, "notes": ["A Bader charge is not an oxidation state: in a salt it's usually smaller, and in an alloy it also counts how the atoms share the space.", "Our own script averages the atoms' charges, and gives any maximum of the density on a bond between two like atoms of a non-metal or metalloid to those atoms.", "The values leave out spin–orbit coupling.", "The remaining notes are on the crystal's structure and ground state.", "The gap in r²SCAN+rVV10 is typically 20 to 30% too narrow, by our tests."], "caution": "The crystal's structure or ground state is in some doubt; see the notes after the results.", "structure": {"cell": {"a": 6.072, "b": 6.828, "c": 8.601, "beta": 93.73}, "sites": [["Ba", "4e", 0.1256, 0.2259, 0.1709], ["Te", "4e", 0.3698, 0.7081, 0.0793], ["O", "4e", 0.1054, 0.6513, 0.595], ["O", "4e", 0.3577, -0.074, 0.7693], ["O", "4e", 0.2469, 0.5096, 0.9485]], "relaxed_in": "r²SCAN+rVV10", "starting_structure": "a calculated one from the Alexandria database"}, "values": {"mean_charges_e": {"Ba": 1.63, "Te": 2.25, "O": -1.29}, "mean_basin_volumes_Å3": {"Ba": 23.9, "Te": 18.6, "O": 15.5}}, "ground_state": {"method": "r²SCAN+rVV10", "program": "our DFT code", "energy_above_hull_meV_per_atom": 34, "magnetic_order": "none"}, "notes_on_the_results": {"notes": ["The remaining notes are on the crystal's structure and ground state.", "The crystal's relaxation moved far from the starting structure.", "The crystal's strongest bonds, judged by their lengths, formed layers before its relaxation, and now form a three-dimensional network.", "The crystal lies 34 meV per atom above another structure of this formula, a measured one (COD 1524714) in space group P2_1/m."]}, "run_times": {"this_property": ["Our DFT code, r²SCAN+rVV10 single point with Bader charges (20 atoms, 120 k-points): 17 s on 16 vCPUs (AMD EPYC)."]}}